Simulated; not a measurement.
{"material": "amorphous SiO₂/largely crystalline HfO₂ with an oxide layer of 75% Ti and 25% Mo", "family": "dipole layers between amorphous silica and largely crystalline hafnia", "design": {"dopant": "Ti", "codopant": "Mo", "share": 25}, "added_cations_1e14_per_cm2": {"Mo": 1.81, "Ti": 5.44}, "method": "Learned potentials made this structure. NEP89 quenched the two films, and PET-MAD relaxed them, and then, with every mass set to 25 u, melted the middle of the stack at 5000 K, held it at 3200 K for 4.5 ps, cooled it to 1400 K in 9 ps and then to 100 K, and relaxed it. r²SCAN at 500 eV (PAW, Γ point, dipole correction) then relaxed it for up to 12 steps, towards 0.12 eV/Å. Atoms tagged 0 stayed where the potentials put them, and those tagged 2 moved as one body. The undoped stacks' and crystalline oxides' values were calculated beforehand in the DFT code, with the same PAW files. A threshold shift is the vacuum step of a blank, which is the same stack with a layer of HfO₂, less this stack's.", "check_against_measurements": "This method missed its check: for six elements, differences between mean shifts were 0.32 V off, where 0.25 was allowed and predicting no change gives 0.44. That supports a large change's direction, and not its size. The other quantities are unchecked. No measured shift was compared for Mo. Measured with Ti alone, in other stacks: about +0.25 V for 1 nm of its oxide (Maeng et al., Applied Physics Letters 96, 082905, 2010).", "limits": "There is no silicon channel, gate metal or fixed charge, and the layer was put at the interface by hand. The potentials have no explicit long-range electrostatics. PET-MAD's energies favour large dipoles more than r²SCAN's do, so it probably exaggerates differences between layers. The slab's free faces can set its gap. The melt's height is fixed by an assumed volume for each oxide, which the added thickness mostly repeats.", "note": "This is one small glass. Its step scatters from glass to glass by 0.6 to 1.2 V, depending on the layer, so only the mean of many is a prediction. A state's shares are as the DFT code divides it among the atoms, and another division would give other shares.", "zero_of_the_shifts": "The blank only adds HfO₂ to HfO₂, which should shift nothing, yet its vacuum step lies 0.26 ± 0.05 V from that of the stack with no layer, for an unknown cause. So the zero of these shifts is unsure by about that much, and those from the blank were mostly more negative than the measured ones. This layer's mean shift is negative from the blank and positive from the stack with no layer, so the calculation doesn't show which way it moves a threshold.", "threshold_shift_of_all_cells_V": {"mean": -0.128, "standard_error": 0.061, "cells": 125, "mean_from_the_stack_with_no_layer": 0.131}, "r2SCAN": {"vacuum_step_hafnia_less_silica_eV": -1.373, "slab_gap_eV": 2.67, "highest_filled_state_shares": {"O": 0.95, "Si": 0.0, "Hf": 0.04, "Mo": 0.0, "Ti": 0.0}, "lowest_empty_state_shares": {"O": 0.35, "Si": 0.02, "Hf": 0.0, "Mo": 0.56, "Ti": 0.06}, "threshold_shift_V": -0.172, "largest_force_left_eV_per_angstrom": 0.093, "dopants": {"Mo": {"effective_coordination_number": 4.0, "oxygen_bond_angstrom": 1.784, "share_of_its_oxygens_on_Si": 0.56, "share_of_its_oxygens_on_Hf": 0.0}, "Ti": {"effective_coordination_number": 4.36, "oxygen_bond_angstrom": 1.884, "share_of_its_oxygens_on_Si": 0.43, "share_of_its_oxygens_on_Hf": 0.52}}, "Si_O_Si_bridges": 38, "oxygens_on_one_Si": 20, "O_O_bonds": 0}, "structure_from_the_learned_potentials": {"cell_angstrom": [10.5, 10.5, 29.0], "elements": "O Si Si Si O O O Si O O O O O O O Si O O Si Si O O Si O O Si O O Si O Si O Si O Si O O O Si O O O O O Si Si O O O Si O O O O Si O O Si O O O O O Si O Si O Si Si Si O O O O O Hf O Hf O O Hf Hf Hf Hf Hf O O O Hf O O O O Hf O Hf O O O O O O O O O O O O O Hf O Hf Hf O Hf Hf O O O O Hf Hf O O O Hf O O Hf O Hf Hf Hf O O O Hf O O O O Hf O O O O O O Mo Ti Ti O O O O O O Ti O O Ti O O O O O Ti Mo Ti O", "tags": "11101010011010101100010010001110100001111110111101101010100001010011101011112111111121212122222122121222122212212221111121112221112222112212212111111111111111111111111111", "positions_angstrom": [[0.214, 9.812, 12.337], [6.061, 9.974, 9.912], [0.745, 10.323, 13.777], [6.634, 8.382, 7.298], [8.759, 4.251, 11.536], [3.826, 2.789, 8.612], [6.82, 0.904, 10.121], [9.465, 2.589, 8.065], [0.504, 2.255, 7.602], [7.217, 7.887, 13.382], [2.067, 6.654, 9.029], [0.215, 10.23, 7.559], [6.263, 9.0, 11.208], [9.564, 5.928, 5.878], [4.493, 10.343, 9.624], [0.152, 10.073, 5.924], [9.401, 3.29, 14.663], [6.804, 6.326, 11.072], [8.408, 1.641, 5.629], [4.251, 2.934, 7.073], [5.741, 6.997, 7.299], [3.058, 2.147, 18.348], [5.97, 5.375, 7.22], [7.142, 5.053, 6.157], [4.601, 6.286, 9.731], [5.689, 0.572, 5.891], [8.088, 7.968, 6.754], [10.138, 7.206, 8.188], [9.514, 4.89, 15.136], [2.806, 7.016, 11.468], [5.89, 5.356, 10.11], [8.391, 1.663, 7.263], [3.904, 3.268, 10.188], [6.766, 9.087, 8.74], [2.854, 0.858, 5.936], [1.548, 0.157, 5.264], [4.211, 0.313, 5.221], [1.684, 0.711, 9.734], [0.58, 7.123, 9.459], [2.094, 6.997, 13.884], [5.302, 3.955, 10.734], [8.792, 8.049, 11.373], [2.818, 4.483, 10.403], [4.683, 4.481, 6.774], [9.898, 9.223, 11.101], [5.451, 9.337, 17.201], [2.975, 9.771, 11.542], [9.12, 2.347, 9.636], [3.076, 2.492, 6.011], [6.154, 2.786, 16.121], [8.416, 8.42, 16.141], [6.43, 4.784, 8.656], [0.537, 8.56, 10.166], [9.149, 4.119, 7.669], [7.214, 7.794, 11.766], [2.651, 0.53, 7.546], [10.189, 9.64, 14.758], [9.586, 7.378, 6.655], [9.504, 0.503, 5.23], [8.792, 3.213, 5.23], [6.974, 1.133, 5.04], [3.582, 1.909, 11.012], [6.045, 9.573, 6.385], [3.174, 0.429, 10.424], [5.433, 1.809, 6.927], [8.686, 4.574, 6.175], [9.157, 10.446, 10.404], [8.319, 1.313, 10.631], [3.067, 6.082, 10.175], [1.196, 0.878, 8.18], [4.525, 8.23, 13.313], [10.424, 8.464, 5.758], [6.825, 5.562, 18.284], [1.438, 10.137, 16.729], [1.629, 2.355, 16.316], [4.826, 6.039, 17.806], [10.088, 1.18, 22.145], [3.033, 3.725, 19.829], [2.906, 4.675, 17.749], [2.865, 3.972, 14.943], [4.866, 1.217, 18.738], [10.201, 3.731, 19.807], [1.19, 1.002, 18.06], [6.552, 8.988, 19.876], [6.588, 4.959, 23.533], [10.294, 5.052, 18.182], [4.839, 8.911, 23.898], [4.65, 2.485, 20.363], [4.839, 7.543, 22.428], [4.025, 9.866, 17.81], [3.083, 3.709, 21.948], [6.587, 6.427, 22.139], [10.091, 3.708, 21.951], [10.087, 4.958, 23.536], [3.085, 1.18, 22.142], [8.256, 1.334, 18.492], [4.835, 3.662, 23.898], [1.34, 8.908, 23.899], [8.529, 5.043, 19.85], [10.086, 6.428, 22.143], [4.856, 10.288, 20.146], [1.34, 3.661, 23.91], [1.337, 0.851, 23.96], [8.337, 0.854, 23.959], [8.223, 10.347, 19.976], [8.334, 6.106, 23.957], [6.594, 3.707, 21.95], [4.838, 0.852, 23.952], [1.535, 10.179, 19.547], [4.838, 2.293, 22.427], [6.595, 8.956, 21.944], [10.458, 8.846, 16.542], [1.337, 7.543, 22.425], [1.336, 6.104, 23.957], [8.338, 7.545, 22.425], [9.905, 9.093, 19.824], [0.768, 4.048, 12.694], [6.488, 2.469, 18.73], [10.062, 2.283, 18.296], [1.253, 7.782, 20.236], [10.088, 10.205, 23.531], [3.239, 8.922, 19.763], [1.336, 2.497, 20.287], [3.204, 7.236, 18.578], [3.089, 6.428, 22.143], [6.59, 10.208, 23.529], [10.09, 8.957, 21.944], [8.431, 2.555, 20.249], [6.662, 4.12, 19.85], [8.26, 7.829, 20.243], [1.337, 2.296, 22.434], [8.34, 2.297, 22.432], [3.087, 10.204, 23.529], [8.343, 3.662, 23.909], [9.776, 10.248, 18.03], [4.928, 7.791, 20.398], [3.086, 4.957, 23.534], [6.591, 1.179, 22.14], [4.76, 4.928, 19.59], [4.839, 6.105, 23.96], [8.341, 8.911, 23.901], [1.321, 6.468, 18.634], [3.087, 8.956, 21.942], [1.235, 7.158, 16.567], [5.296, 4.156, 16.606], [1.462, 5.026, 20.042], [4.846, 1.826, 16.538], [7.598, 2.18, 16.592], [2.958, 8.354, 12.809], [1.158, 3.057, 14.723], [7.996, 2.015, 14.023], [8.611, 5.482, 16.308], [3.921, 6.463, 16.018], [5.752, 9.272, 15.644], [0.624, 4.848, 15.409], [6.498, 10.374, 18.049], [8.25, 1.801, 12.185], [2.297, 6.093, 15.414], [2.21, 9.609, 13.982], [0.126, 6.042, 10.616], [7.413, 9.035, 14.834], [9.375, 5.806, 13.741], [7.783, 0.297, 14.397], [5.853, 7.951, 17.982], [6.445, 2.857, 14.487], [9.952, 7.589, 18.34], [8.687, 5.996, 18.15], [10.043, 5.135, 12.124], [3.416, 3.265, 16.594], [0.9, 1.431, 13.861]]}, "structure_after_r2SCAN": {"cell_angstrom": [10.5, 10.5, 29.0], "elements": "O Si Si Si O O O Si O O O O O O O Si O O Si Si O O Si O O Si O O Si O Si O Si O Si O O O Si O O O O O Si Si O O O Si O O O O Si O O Si O O O O O Si O Si O Si Si Si O O O O O Hf O Hf O O Hf Hf Hf Hf Hf O O O Hf O O O O Hf O Hf O O O O O O O O O O O O O Hf O Hf Hf O Hf Hf O O O O Hf Hf O O O Hf O O Hf O Hf Hf Hf O O O Hf O O O O Hf O O O O O O Mo Ti Ti O O O O O O Ti O O Ti O O O O O Ti Mo Ti O", "tags": "11101010011010101100010010001110100001111110111101101010100001010011101011112111111121212122222122121222122212212221111121112221112222112212212111111111111111111111111111", "positions_angstrom": [[0.1, 9.781, 12.25], [6.011, 9.952, 9.892], [0.432, 9.999, 13.809], [6.634, 8.382, 7.298], [8.404, 4.188, 11.345], [3.826, 2.789, 8.612], [6.755, 0.893, 10.067], [9.465, 2.589, 8.065], [0.504, 2.255, 7.602], [7.048, 7.691, 13.318], [1.955, 6.454, 9.034], [0.215, 10.23, 7.559], [6.198, 8.994, 11.203], [9.564, 5.928, 5.878], [4.435, 10.266, 9.603], [0.152, 10.073, 5.924], [9.028, 3.111, 14.694], [6.705, 6.31, 11.006], [8.408, 1.641, 5.629], [4.251, 2.934, 7.073], [5.741, 6.997, 7.299], [2.68, 1.682, 18.185], [5.97, 5.375, 7.22], [7.142, 5.053, 6.157], [4.502, 6.158, 9.688], [5.689, 0.572, 5.891], [8.088, 7.968, 6.754], [10.138, 7.206, 8.188], [9.158, 4.729, 15.09], [2.713, 6.934, 11.421], [5.826, 5.292, 10.089], [8.391, 1.663, 7.263], [3.888, 3.188, 10.206], [6.766, 9.087, 8.74], [2.854, 0.858, 5.936], [1.548, 0.157, 5.264], [4.211, 0.313, 5.221], [1.658, 0.671, 9.732], [0.503, 6.991, 9.491], [1.832, 6.826, 13.766], [5.285, 3.886, 10.73], [8.693, 7.991, 11.349], [2.767, 4.358, 10.481], [4.683, 4.481, 6.774], [9.806, 9.143, 11.032], [5.087, 8.887, 17.019], [2.92, 9.702, 11.553], [9.121, 2.295, 9.629], [3.076, 2.492, 6.011], [5.768, 2.371, 15.983], [8.062, 8.256, 16.149], [6.43, 4.784, 8.656], [0.496, 8.432, 10.2], [9.149, 4.119, 7.669], [7.113, 7.744, 11.714], [2.651, 0.53, 7.546], [9.914, 8.98, 14.52], [9.586, 7.378, 6.655], [9.504, 0.503, 5.23], [8.792, 3.213, 5.23], [6.974, 1.133, 5.04], [3.585, 1.819, 11.014], [6.045, 9.573, 6.385], [3.134, 0.353, 10.431], [5.433, 1.809, 6.927], [8.686, 4.574, 6.175], [9.071, 10.355, 10.298], [8.272, 1.244, 10.57], [2.984, 5.945, 10.174], [1.196, 0.878, 8.18], [4.321, 8.078, 13.338], [10.424, 8.464, 5.758], [6.439, 5.093, 18.204], [0.956, 9.925, 16.478], [1.15, 2.142, 16.342], [4.447, 5.574, 17.698], [9.678, 0.612, 21.979], [2.643, 3.223, 19.677], [2.542, 4.237, 17.642], [2.45, 3.548, 14.812], [4.457, 0.718, 18.573], [9.785, 3.259, 19.663], [0.755, 0.639, 17.968], [6.156, 8.468, 19.702], [6.178, 4.391, 23.367], [9.838, 4.648, 18.107], [4.43, 8.343, 23.732], [4.22, 1.937, 20.212], [4.43, 6.975, 22.261], [3.645, 9.382, 17.617], [2.674, 3.141, 21.781], [6.178, 5.859, 21.973], [9.682, 3.14, 21.784], [9.678, 4.39, 23.37], [2.676, 0.612, 21.976], [7.842, 0.847, 18.368], [4.426, 3.094, 23.732], [0.931, 8.34, 23.733], [8.113, 4.537, 19.808], [9.677, 5.86, 21.977], [4.446, 9.76, 19.978], [0.93, 3.093, 23.744], [0.928, 0.283, 23.794], [7.928, 0.286, 23.793], [7.815, 9.805, 19.854], [7.925, 5.538, 23.791], [6.185, 3.139, 21.784], [4.429, 0.284, 23.786], [1.144, 9.637, 19.332], [4.429, 1.725, 22.26], [6.186, 8.388, 21.778], [10.113, 8.476, 16.42], [0.928, 6.975, 22.258], [0.927, 5.536, 23.791], [7.929, 6.977, 22.259], [9.546, 8.626, 19.67], [0.32, 3.756, 12.588], [6.067, 1.973, 18.605], [9.604, 1.874, 18.135], [0.863, 7.248, 20.102], [9.678, 9.637, 23.364], [2.848, 8.416, 19.612], [0.912, 1.946, 20.084], [2.821, 6.742, 18.449], [2.68, 5.86, 21.977], [6.181, 9.64, 23.363], [9.68, 8.389, 21.777], [8.017, 2.026, 20.108], [6.259, 3.611, 19.726], [7.86, 7.24, 19.973], [0.928, 1.728, 22.268], [7.93, 1.729, 22.266], [2.678, 9.636, 23.363], [7.934, 3.094, 23.742], [9.42, 9.852, 17.96], [4.556, 7.245, 20.218], [2.677, 4.389, 23.368], [6.182, 0.611, 21.973], [4.366, 4.407, 19.473], [4.43, 5.537, 23.794], [7.932, 8.343, 23.734], [0.933, 5.984, 18.482], [2.678, 8.388, 21.776], [0.948, 6.856, 16.463], [4.923, 3.735, 16.499], [1.061, 4.501, 19.885], [4.443, 1.417, 16.355], [7.196, 1.75, 16.477], [2.782, 8.252, 12.772], [0.686, 2.779, 14.729], [7.744, 1.789, 13.947], [8.274, 5.357, 16.257], [3.579, 6.047, 15.9], [5.467, 8.997, 15.482], [0.281, 4.644, 15.323], [6.106, 9.906, 17.922], [8.161, 1.686, 12.137], [1.958, 5.838, 15.234], [1.972, 9.441, 13.966], [-0.037, 5.912, 10.609], [7.17, 8.834, 14.757], [9.043, 5.588, 13.663], [7.656, 0.056, 14.289], [5.479, 7.486, 17.771], [6.115, 2.5, 14.363], [9.636, 7.189, 18.188], [8.251, 5.646, 18.196], [9.717, 4.962, 12.029], [3.012, 2.849, 16.454], [0.341, 1.098, 14.051]]}, "run_times": ["melt and quench of 2 cells with the learned potential PET-MAD, 64 runs (170 atoms): 2,052 to 5,872 s each on 4 vCPUs (AMD EPYC, Intel Xeon).", "r²SCAN relaxation, 127 runs (170 atoms): 117 to 719 s each on 16 vCPUs (AMD EPYC, Intel Xeon).", "HSE06 single point, 4 runs (170 atoms): 478 to 1,026 s each on 16 vCPUs (AMD EPYC, Intel Xeon)."]}